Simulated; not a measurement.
{"formula": "ErBiGeO5", "space_group": "Pbca", "property": "electric field gradients and quadrupole couplings", "method": {"name": "r²SCAN", "program": "our DFT code", "known_error": "In our tests on 74 crystals, 83 quadrupole couplings of various elements lay typically 10% from the measured ones, and within 25% four times in five, though small ones can be far off."}, "notes": ["The gradients are for atoms at rest. Vzz is the tensor's principal value of largest size. A coupling is the size of eQVzz/h, for the isotope's tabulated quadrupole moment Q (Stone, IAEA, INDC(NDS)-0833, 2021, and for Bi arXiv:2503.19488). A site's number counts its element's sites in the structure's order. The gradients are calculated with harder PAW data than usual, which can change the gradients at elements other than Bi by about a tenth.", "Spin–orbit coupling is left out, which can move the gradients at and beside Bi. In our tests it moved some heavy elements' by next to nothing, and Bi's in Bi₂Se₃ by over half.", "Any hyperfine field from the 4f moments of Er is left out.", "The remaining notes are on the crystal's structure and ground state.", "Er is calculated as trivalent, with its 4f electrons held in the core, so their moment and levels are left out. Its PAW file is pslibrary's, regenerated with an added f projector that was set by agreement with VASP.", "The gap in r²SCAN is usually too narrow, but the 4f levels that are left out, above all Pr's and Tb's, can really lie inside a wide gap, and make the real one narrower still.", "With spin–orbit coupling a gap in r²SCAN is usually too narrow, so it needn't be nearer the real one than the gap without.", "The ground state's values with spin–orbit coupling are our DFT code's without it, plus the changes that VASP finds in r²SCAN, since our DFT code can't add it with our PAW files that hold 4f electrons in the core."], "caution": "Some of these results are doubtful; see the notes after them.", "structure": {"cell": {"a": 5.31, "b": 15.246, "c": 10.957}, "sites": [["Er", "8c", 0.0109, 0.0531, 0.1412], ["Bi", "8c", 0.0425, 0.7369, 0.1461], ["Ge", "8c", 0.0069, 0.0958, 0.5971], ["O", "8c", 0.062, 0.1983, 0.6693], ["O", "8c", 0.1455, 0.5211, 0.8082], ["O", "8c", 0.1904, 0.6242, 0.0265], ["O", "8c", 0.1977, 0.5618, 0.5414], ["O", "8c", 0.2498, 0.6508, 0.2648]], "relaxed_in": "r²SCAN", "starting_structure": "a measured one from the Crystallography Open Database"}, "values": {"sites": {"Er": {"Vzz_1e21_V_per_m2": null}, "Bi": {"Vzz_1e21_V_per_m2": -51.3, "asymmetry": 0.12, "Vzz_axis": "towards a neighbouring O", "isotope": "209Bi", "quadrupole_coupling_size_MHz": 523, "highest_NQR_line_MHz": 87.1}, "Ge": {"Vzz_1e21_V_per_m2": -3.64, "asymmetry": 0.87, "isotope": "73Ge", "quadrupole_coupling_size_MHz": 17.2, "highest_NQR_line_MHz": 2.69}, "O1": {"Vzz_1e21_V_per_m2": 7.44, "asymmetry": 0.85, "isotope": "17O", "quadrupole_coupling_size_MHz": 4.61, "highest_NQR_line_MHz": 1.25}, "O2": {"Vzz_1e21_V_per_m2": 9.54, "asymmetry": 0.2, "isotope": "17O", "quadrupole_coupling_size_MHz": 5.9, "highest_NQR_line_MHz": 1.76}, "O3": {"Vzz_1e21_V_per_m2": 8.03, "asymmetry": 0.59, "isotope": "17O", "quadrupole_coupling_size_MHz": 4.97, "highest_NQR_line_MHz": 1.41}, "O4": {"Vzz_1e21_V_per_m2": 9.32, "asymmetry": 0.25, "isotope": "17O", "quadrupole_coupling_size_MHz": 5.77, "highest_NQR_line_MHz": 1.71}, "O5": {"Vzz_1e21_V_per_m2": -5.35, "asymmetry": 0.79, "isotope": "17O", "quadrupole_coupling_size_MHz": 3.31, "highest_NQR_line_MHz": 0.906}}}, "ground_state": {"method": "r²SCAN", "program": "our DFT code", "energy_above_hull_meV_per_atom": 0, "magnetic_order_without_4f_moments": "none"}, "notes_on_the_results": {"notes": ["In 10²¹ V/m², Vzz comes out as −8.52 (asymmetry 0.43) at Er. That isn't given as a value, since the 4f electrons are frozen as a round shell, which leaves out their own gradient.", "Among the atoms of Bi, Vzz lies along 4 different directions.", "By Löwdin's projections, Bi's p orbital along the axis of Vzz holds 0.66 electrons, and the two across it 0.50 each on average. These counts move charge from anions to cations, so they compare only between sites with like neighbours, and to about 0.03 electron. In our tests an imbalance of under 0.2 electron followed the gradient poorly.", "Where the asymmetry is near 1, Vzz's sign and axis say little.", "The remaining notes are on the crystal's structure and ground state.", "The ground state's band edges weren't searched for again with spin–orbit coupling, so its gap with that may be too wide."]}, "run_times": {"this_property": ["Our DFT code, r²SCAN single point with electric field gradients (64 atoms, 48 k-points, 800 eV cutoff): 2.6 min on 16 vCPUs (Intel Xeon).", "Our DFT code, r²SCAN single point (64 atoms, 48 k-points): 1.7 min on 16 vCPUs (Intel Xeon).", "Together these used 70 vCPU-minutes."]}}